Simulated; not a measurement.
{"formula": "CeZnN2", "space_group": "R-3m", "property": "relaxed structure and formation energy", "method": {"name": "r²SCAN", "program": "dft", "known_error": "On compounds other than oxides and halides in our tests, it missed measured formation enthalpies by 0.06 eV per atom and volumes by 1.6% on average. Its competing phases and elements may have used any of our builds. Put on one zero, their energies agreed within 0.13 meV per atom in nine of ten, but about one magnetic run in fifty ended in another state."}, "notes": ["A learned potential took the relaxation's first steps, and DFT finished it. No distortion of lower symmetry was looked for, except any that an order of spins or orbitals brings, so the crystal may be unstable against one.", "The hull is built from a list of measured and predicted phases of these elements, in the same method. Most of those were relaxed by a learned potential and then loosely by DFT, which in a few left the potential's cell as it was.", "The formation energy is relative to fcc Ce, hcp Zn and N₂ molecules.", "The gap in r²SCAN is typically 20 to 30% too narrow, by our tests."], "values": {"formation_energy_eV_per_atom": -0.934, "energy_above_hull_meV_per_atom": 62, "cohesive_energy_eV_per_atom": 4.69, "band_gap_eV": 1.53, "gap_is_direct": false, "least_direct_gap_eV": 1.72, "density_g_per_cm3": 5.71, "volume_Å3_per_atom": 16.97, "magnetic_order": "none", "dimensions_of_bonding": 3, "is_polar": false, "nearest_neighbours_Å": {"Zn–N": 1.81, "Ce–N": 2.38}, "neighbours": {"Ce": "6 N at 2.38 Å, 6 Zn at 3.57 Å and 6 Ce at 3.70 Å [CeN₆ octahedron, angles 78 to 102°]", "Zn": "2 N at 1.81 Å (180° apart)", "N": "1 Zn at 1.81 Å and 3 Ce at 2.38 Å"}, "shortest_distances_of_other_pairs_Å": {"Zn–Zn": 3.7}, "lowest_mixture_of_other_formulas": [{"formula": "Ce2ZnN3", "space_group": "Pnma", "share_of_atoms": 0.75, "formation_energy_eV_per_atom": -1.256, "structure_is_by_analogy": true}, {"formula": "Zn3N2", "space_group": "Ia-3", "share_of_atoms": 0.208, "formation_energy_eV_per_atom": -0.029, "structure_is_from": "the Materials Project"}, {"formula": "N2", "space_group": "Pa-3", "share_of_atoms": 0.042, "formation_energy_eV_per_atom": -0.016, "structure_is_from": "the Materials Project"}], "energy_above_that_mixture_meV_per_atom": 15}, "structure": {"cell": {"a": 3.698, "c": 17.193}, "sites": [["Ce", "3a", 0, 0, 0], ["Zn", "3b", 0, 0, 0.5], ["N", "6c", 0, 0, 0.395]], "relaxed_in": "r²SCAN", "before_relaxation": {"source": "a calculated one from the Alexandria database", "space_group": "R-3m", "cell": {"a": 3.715, "c": 17.33}, "sites": [["Ce", "3a", 0, 0, 0], ["Zn", "3b", 0, 0, 0.5], ["N", "6c", 0, 0, 0.3943]]}}, "notes_on_the_results": {"notes": ["Through its 6 N, Ce shares edges with 6 Ce. That count leaves out Zn.", "The crystal lies 62 meV per atom above another structure of this formula, one from our own calculations in space group P2_1/c. That structure has a formation energy of −0.996 eV per atom and 14.9 Å³ per atom, and is listed with 16 atoms in its primitive cell. On its own mesh of k-points, that structure's gap is 1.4 eV in r²SCAN.", "The relaxed crystal is itself among the listed phases, one from Alexandria.", "No moments survive from a start with parallel spins.", "The band gap is indirect, from the zone-boundary point k = (0.5, 0, 0.5) to the zone-boundary point k = (0, 0.5, 1). The least direct gap lies at a point near k = (0.4, 0, 1.05). Here k is in the reciprocal axes of the conventional cell."]}, "run_times": {"relaxation_and_ground_state": ["The learned potential PET-MAD, first guess at the structure, which DFT may not use (4 atoms): 15 s on 4 vCPUs (Intel Xeon).", "r²SCAN single point, 2 runs (4 atoms): 6 s (196 k-points, spin-polarised) and 6 s (675 k-points) on 4 vCPUs (Intel Xeon).", "r²SCAN relaxation (4 atoms, 196 k-points, 5 steps): 6 s on 4 vCPUs (Intel Xeon).", "r²SCAN single point with band energies, 2 runs (4 atoms, 196 k-points): 4 s (bands at 21 k-points) and 5 s (bands at 100 k-points) on 4 vCPUs (Intel Xeon).", "Together these used 2.8 vCPU-minutes."]}}